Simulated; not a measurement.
{"formula": "Ba3SnO", "space_group": "Pm-3m", "property": "phonon-limited electrical resistivity", "method": {"name": "An attempt at harmonic phonons and their coupling to the electrons by linear response in r²SCAN, without spin–orbit coupling", "program": "dft", "known_error": "In our tests, several metals that have been made had an imaginary phonon in PBEsol, and of the 48 that didn't, three had one in r²SCAN."}, "notes": ["The second relaxation and the linear response have no dispersion forces."], "caution": "The crystal's structure or ground state is in some doubt; see the notes after the results.", "structure": {"cell": {"a": 5.436}, "sites": [["Ba", "3c", 0, 0.5, 0.5], ["Sn", "1a", 0, 0, 0], ["O", "1b", 0.5, 0.5, 0.5]], "relaxed_in": "r²SCAN+rVV10", "starting_structure": "a measured one from the Crystallography Open Database"}, "values": {"resistivity_300K_microohm_cm": null}, "ground_state": {"method": "r²SCAN+rVV10", "program": "dft", "energy_above_hull_meV_per_atom": 0, "magnetic_order": "none"}, "notes_on_the_results": {"notes": ["No value is given. In r²SCAN it has an imaginary harmonic phonon, of 2.0i meV at q = (0.5, 0.5, 0.5) in the reciprocal axes of the cell that is given. The crystal may distort, or be held by its atoms' own motion, or the functional may be wrong. A mode this small can also come from too few k-points. Over the three modes of that frequency, Ba has 100% of the atoms' mean square displacement. Of the mean square motion between Ba and its nearest neighbours (O), nearly all is across the bonds. There were 3 runs, in which the phonons' mesh, the k-points and the Fermi surface's mesh stood for supercells of the following widths. At 16, 33 and 98 Å, some phonons came out imaginary between the calculated wavevectors. At 19, 38 and 114 Å, a calculated phonon was imaginary, at 2.0i meV. At 19, 57 and 114 Å, the same happened. For the linear response, the crystal was first relaxed again in r²SCAN, where its volume is 1.8% larger.", "The remaining notes are on the crystal's structure and ground state.", "The ground state's bands, in r²SCAN+rVV10, touch or overlap only slightly, and that functional can close a real gap."]}, "run_times": {"this_property": ["r²SCAN single point, 2 runs (5 atoms): 5 s (54 k-points) and 12 s (9×9×9 k-mesh) on 4 vCPUs.", "r²SCAN relaxation (5 atoms, 256 k-points, 4 steps): 8 s on 4 vCPUs (AMD EPYC).", "r²SCAN DFPT electron–phonon coupling with its ground state, Boltzmann resistivity and Eliashberg equations, stopped early after an imaginary phonon, 2 runs (5 atoms): 16 min (256 k-points, 32-point q-mesh) and 30 min (6×6×6 k-mesh, 3×3×3 q-mesh) on 16 vCPUs (AMD EPYC).", "r²SCAN DFPT electron–phonon coupling with its ground state, Boltzmann resistivity and Eliashberg equations, stopped early after an imaginary phonon (5 atoms, 864 k-points, 32-point q-mesh): 30 min on 60 vCPUs (Intel Xeon).", "Together these used 43 vCPU-hours."]}}